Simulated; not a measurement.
{"formula": "YRhIr", "space_group": "Imma", "property": "surface energy and work function", "of": {"face": "(1 0 1)", "termination": "half a plane of Ir, with Y at 0.54 Å beneath it as cut"}, "method": {"name": "r²SCAN on a slab", "program": "dft", "known_error": "In our r²SCAN tests, work functions were 0.2 eV too low on average and up to 0.7 (37 faces of 16 crystals), and five elements' mean surface energies within 21% of measurement; compounds' are untested."}, "notes": ["The surface stress is rough: in our test on one face of a metal, it went from 0.8 to 1.9 N/m with the mesh and the thickness.", "The cut leaves half of one plane on each side, and a face that ends in a whole plane can have very different values.", "The cut breaks 20.4 Y–Ir (3.11 to 3.12 Å), 16.4 Y–Rh (3.11 Å), 12.3 Y–Y (3.24 to 3.27 Å), 8.2 Rh–Ir (2.66 Å) and 4.1 Ir–Ir (2.66 Å) bonds per nm², for the two new faces together.", "The slab is bare and stoichiometric. A learned potential (PET-OMat) chose its cut and starting positions, from which r²SCAN relaxed it. A reconstruction may have been missed, and no other thickness was tried.", "The values leave out spin–orbit coupling."], "values": {"surface_energy_J_per_m2": 2.11, "work_function_eV": 3.1, "tensile_surface_stress_averaged_over_directions_N_per_m": 2.9, "outer_atoms_move_out_from_slab_middle_A": {"Ir": -0.09}}, "structure": {"cell": {"a": 5.313, "b": 5.303, "c": 7.538}, "sites": [["Y", "4e", 0, 0.25, 0.6239], ["Rh", "4a", 0, 0, 0], ["Ir", "4c", 0.25, 0.25, 0.25]], "relaxed_in": "r²SCAN", "starting_structure": "a calculated one from the Alexandria database", "slab": {"atoms": 48, "thickness_A": 17.4, "surface_cell": {"a": 5.3, "b": 9.22, "gamma": 90.0}}}, "ground_state": {"method": "r²SCAN", "program": "dft", "energy_above_hull_meV_per_atom": 0, "magnetic_order": "none"}, "notes_on_the_results": {"notes": ["Another cut of this face gives 2.16 J/m², as the mean of its two sides.", "Another cut of this face gives 2.09 J/m², as the mean of its two sides."]}, "run_times": {"this_property": ["The learned potential PET-OMat, first guess at the structure, which DFT may not use (6 atoms): 9 s on 4 vCPUs (AMD EPYC).", "The learned potential PET-OMat, screening and relaxations of candidate slabs, 3 runs (at most 112 atoms): from 32 s (1 face) to 3.4 min (12 faces) on 16 vCPUs, summing to 4.8 min.", "r²SCAN relaxation in a fixed cell, 7 runs (cell with vacuum): from 21 s (24 atoms, 49 k-points, 5 steps) to 2.2 min (48 atoms, 28 k-points, 6 steps) on 16 vCPUs, summing to 8.6 min.", "r²SCAN single point, 12 runs: from 19 s (6 atoms, 2,178 k-points) to 3.1 min (48 atoms, 66 k-points, cell with vacuum) on 16 vCPUs, summing to 15 min.", "r²SCAN single point, 2 runs (6 atoms, 1,815 k-points): 92 to 95 s each on 4 vCPUs (Intel Xeon).", "Together these used 7.9 vCPU-hours.", "These runs were for 7 cuts of its faces together."]}}